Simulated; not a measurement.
{"formula": "Ti2V2C3", "space_group": "C2/m", "property": "relaxed structure and formation energy", "method": {"name": "r²SCAN", "program": "dft", "known_error": "On alloys and other crystals with few anions or none in our tests, it missed measured formation enthalpies by 0.05 eV per atom and volumes by 1.5% on average. Its competing phases and elements may have used any of our builds. Put on one zero, their energies agreed within 0.13 meV per atom in nine of ten, but about one magnetic run in fifty ended in another state."}, "notes": ["A learned potential took the relaxation's first steps, and DFT finished it. No distortion of lower symmetry was looked for, except any that an order of spins or orbitals brings, so the crystal may be unstable against one.", "The hull is built from a list of measured and predicted phases of these elements, in the same method. Most of those were relaxed by a learned potential and then loosely by DFT, which in a few left the potential's cell as it was.", "In our tests the cohesive energies of 22 transition metals missed by 0.4 eV per atom on average, and a compound carries its elements' errors in proportion.", "The states at the Fermi level are averaged over about 0.1 eV.", "A label such as C1 counts that element's sites, in the structure's order.", "The formation energy is relative to ω-Ti (lower in r²SCAN than its usual form), bcc V and graphite."], "structure": {"cell": {"a": 10.795, "b": 3.04, "c": 5.107, "beta": 115.81}, "sites": [["Ti", "4i", 0.372, 0, 0.7075], ["V", "4i", 0.135, 0, 0.8261], ["C", "2a", 0, 0, 0], ["C", "4i", 0.2672, 0, 0.2547]], "relaxed_in": "r²SCAN", "before_relaxation": {"source": "a calculated one from the Alexandria database", "space_group": "C2/m", "cell": {"a": 10.84, "b": 3.05, "c": 5.137, "beta": 116.04}, "sites": [["Ti", "4i", 0.3718, 0, 0.7082], ["V", "4i", 0.1346, 0, 0.825], ["C", "2a", 0, 0, 0], ["C", "4i", 0.2666, 0, 0.2551]]}}, "values": {"formation_energy_eV_per_atom": -0.728, "energy_above_hull_meV_per_atom": 89, "cohesive_energy_eV_per_atom": 6.66, "band_gap_eV": 0.0, "states_at_fermi_level_per_eV_per_atom": 0.36, "unenhanced_sommerfeld_coefficient_mJ_per_K2_per_mol_of_atoms": 0.85, "density_g_per_cm3": 5.14, "volume_Å3_per_atom": 10.78, "magnetic_order": "none", "dimensions_of_bonding": 3, "is_polar": false, "nearest_neighbours_Å": {"V–C": 1.99, "Ti–C": 2.09}, "neighbours": {"Ti": "5 C (1 at 2.09, 2 at 2.16 and 2 at 2.20 Å), 7 V at 2.85 to 3.09 Å and 5 Ti (2 at 2.98, 2 at 3.04 and 1 at 3.06 Å)", "V": "4 C (2 at 1.99, 1 at 2.01 and 1 at 2.03 Å), 5 V (2 at 2.79, 2 at 3.04 and 1 at 3.34 Å) and 7 Ti at 2.85 to 3.09 Å", "C1": "2 V at 2.01 Å and 4 Ti at 2.16 Å", "C2": "3 V (2 at 1.99 and 1 at 2.03 Å) and 3 Ti (1 at 2.09 and 2 at 2.20 Å)"}, "lowest_mixture_of_other_formulas": [{"formula": "Ti6C5", "space_group": "C2/m", "share_of_atoms": 0.524, "formation_energy_eV_per_atom": -0.984, "structure_is_from": "Alexandria"}, {"formula": "V6C5", "space_group": "P3_112", "share_of_atoms": 0.262, "formation_energy_eV_per_atom": -0.662, "structure_is_from": "the Materials Project"}, {"formula": "V2C", "space_group": "Pnma", "share_of_atoms": 0.214, "formation_energy_eV_per_atom": -0.572, "structure_is_by_analogy": true}], "energy_above_that_mixture_meV_per_atom": 84}, "notes_on_the_results": {"notes": ["Through its 5 C, Ti shares edges with 5 Ti and 3 V, and corners with 2 Ti (Ti–C–Ti 180°) and 7 V. Through its 4 C, V shares edges with 3 Ti and 2 V, and corners with 7 Ti and 3 V (V–C–V 99 to 180°).", "The crystal lies 89 meV per atom above another structure of this formula, one from Alexandria in space group C2/m too but with its atoms arranged differently. That structure has a formation energy of −0.817 eV per atom and 10.8 Å³ per atom, and is listed with 7 atoms in its primitive cell. On its own mesh of k-points, that structure's gap is zero in r²SCAN.", "The V₂C in the mixture lies 9 meV per atom below a measured form, which is in space group Pbcn (COD 1533881).", "No lower state came from starting with parallel or opposed spins."]}, "run_times": {"relaxation_and_ground_state": ["The learned potential PET-OMat, first guess at the structure, which DFT may not use (7 atoms): 8 s on 4 vCPUs (AMD EPYC).", "r²SCAN single point, 7 runs (7 atoms): from 8 s (135 k-points, spin-polarised) to 19 s (432 k-points, spin-polarised, light settings) on 4 vCPUs (AMD EPYC), summing to 79 s.", "r²SCAN single point, 5 runs: from 8 s (7 atoms, 1,296 k-points) to 14 s (14 atoms, 216 k-points, spin-polarised, light settings) on 16 vCPUs (AMD EPYC), summing to 51 s.", "r²SCAN relaxation (7 atoms, 480 k-points, 6 steps): 11 s on 16 vCPUs (AMD EPYC).", "r²SCAN single point with band energies (7 atoms, 648 k-points, bands at 817 k-points): 9 s on 16 vCPUs (AMD EPYC).", "Together these used 25 vCPU-minutes."]}}